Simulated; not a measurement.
{"formula": "CaCuMg6O8", "space_group": "P4/mmm", "property": "electric field gradients and quadrupole couplings", "method": {"name": "r²SCAN+U (U = 3 eV on Cu)", "program": "dft", "known_error": "In our tests on 74 crystals, none a known magnet or with a U, 83 quadrupole couplings lay typically 10% from the measured ones, but small ones can be far off, and in four salts with nearly degenerate d orbitals Fe's Mössbauer splittings were mostly 1.6 to 3 times too large."}, "notes": ["The gradients are for atoms at rest. Vzz is the tensor's principal value of largest size. A coupling is the size of eQVzz/h, for the isotope's tabulated quadrupole moment Q (Stone, IAEA, INDC(NDS)-0833, 2021). A site's number counts its element's sites in the structure's order.", "The gradients are those of the magnetic state, whose order, uneven filling of the orbitals or slight distortion can give a site a gradient or an asymmetry that the structure's symmetry forbids. Where it makes a site's atoms differ, the largest is given. An NQR line leaves out the hyperfine field of that order, which would split it.", "The remaining notes are on the crystal's structure and ground state.", "r²SCAN+U can choose the wrong magnetic order, or give one to a crystal that really has none."], "caution": "Some of these results are doubtful; see the notes after them.", "values": {"sites": {"Ca": {"Vzz_1e21_V_per_m2": 2.78, "asymmetry": 0.0, "isotope": "43Ca", "quadrupole_coupling_size_MHz": 2.75, "highest_NQR_line_MHz": 0.588}, "Cu": {"Vzz_1e21_V_per_m2": 18.7, "asymmetry": 0.0, "Vzz_axis": "along c (towards a neighbouring O)", "isotope": "63Cu", "quadrupole_coupling_size_MHz": 99.7, "highest_NQR_line_MHz": 49.9}, "Mg1": {"Vzz_1e21_V_per_m2": -2.59, "asymmetry": 0.0, "isotope": "25Mg", "quadrupole_coupling_size_MHz": 12.5, "highest_NQR_line_MHz": 3.74}, "Mg2": {"Vzz_1e21_V_per_m2": 0.1, "asymmetry": 0.0, "isotope": "25Mg", "quadrupole_coupling_size_MHz": 0.459, "highest_NQR_line_MHz": 0.138}, "Mg3": {"Vzz_1e21_V_per_m2": -0.7, "asymmetry": 0.29, "isotope": "25Mg", "quadrupole_coupling_size_MHz": 3.39, "highest_NQR_line_MHz": 1.0}, "O1": {"Vzz_1e21_V_per_m2": 1.17, "asymmetry": 0.42, "isotope": "17O", "quadrupole_coupling_size_MHz": 0.725, "highest_NQR_line_MHz": 0.211}, "O2": {"Vzz_1e21_V_per_m2": -8.13, "asymmetry": 0.84, "isotope": "17O", "quadrupole_coupling_size_MHz": 5.03, "highest_NQR_line_MHz": 1.37}, "O3": {"Vzz_1e21_V_per_m2": -3.27, "asymmetry": 0.0, "isotope": "17O", "quadrupole_coupling_size_MHz": 2.02, "highest_NQR_line_MHz": 0.607}, "O4": {"Vzz_1e21_V_per_m2": 3.86, "asymmetry": 0.0, "isotope": "17O", "quadrupole_coupling_size_MHz": 2.39, "highest_NQR_line_MHz": 0.716}}}, "structure": {"cell": {"a": 4.339, "c": 8.46}, "sites": [["Ca", "1a", 0, 0, 0], ["Cu", "1c", 0.5, 0.5, 0], ["Mg", "1b", 0, 0, 0.5], ["Mg", "1d", 0.5, 0.5, 0.5], ["Mg", "4i", 0, 0.5, 0.2525], ["O", "2e", 0, 0.5, 0.5], ["O", "2f", 0, 0.5, 0], ["O", "2g", 0, 0, 0.2648], ["O", "2h", 0.5, 0.5, 0.2474]], "relaxed_in": "r²SCAN+U (U = 3 eV on Cu)", "starting_structure": "a calculated one from the Materials Project"}, "ground_state": {"method": "r²SCAN+U", "program": "dft", "energy_above_hull_meV_per_atom": 102, "magnetic_order": "ferromagnetic", "kind_of_order_is_decided_in_this_method": false}, "notes_on_the_results": {"notes": ["At Cu, a coarser mesh of k-points changes the gradient by 5%.", "By Löwdin's projections, Cu's d orbitals hold 9.36 electrons, and dxy + dx²−y² − (dxz + dyz)/2 − dz² is +0.48, with z along the axis of Vzz. These counts move charge from anions to cations, so they compare only between sites with like neighbours, and to about 0.03 electron. A positive imbalance makes Vzz more positive, but uneven p orbitals, which aren't counted, often outweigh it.", "At Ca, Mg1, Mg2, Mg3, O1, O2, O3 and O4, a coarser mesh of k-points may change the gradient by up to a quarter, or by 0.04 × 10²¹ V/m² where it is small.", "Where the asymmetry is near 1, Vzz's sign and axis say little.", "The remaining notes are on the crystal's structure and ground state.", "Another structure of this formula, one from the Materials Project in space group P4/mmm too but with its atoms arranged differently, lies 10 meV per atom below the crystal.", "The magnetic order is undecided, since the lowest states are too close to rank with confidence.", "The Cu ions lie on a symmetry axis and, by a rough count from the net moment, may have their d level partly filled, and no run started from a Jahn–Teller distortion that alternates from ion to ion. So r²SCAN+U could have missed a gap that needs such a distortion, or an order of the orbitals or charges.", "The electrons with a U may settle in several states, and this is the lowest that a search found in this cell.", "The ground state's Fermi level lies about 0.7 eV below a gap of about 2.3 eV, with 1 hole between them for every 16 atoms.", "The crystal comes out as a metal with its U, which suits insulators: a U favours moments, and an order of charges or orbitals that would open a gap can be missed."]}, "run_times": {"this_property": ["r²SCAN+U single point with electric field gradients, 2 runs (16 atoms, spin-polarised): 18 s (512 k-points) and 52 s (1,152 k-points) on 16 vCPUs (AMD EPYC).", "r²SCAN+U single point (16 atoms, 1,600 k-points, spin-polarised): 53 s on 16 vCPUs (AMD EPYC).", "Together these used 33 vCPU-minutes."]}}